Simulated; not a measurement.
{"material": "amorphous SiO₂/largely crystalline HfO₂ with an oxide layer of 50% Al and 50% La", "family": "dipole layers between amorphous silica and largely crystalline hafnia", "design": {"dopant": "Al", "codopant": "La", "share": 50}, "added_cations_1e14_per_cm2": {"Al": 3.63, "La": 3.63}, "method": "Learned potentials made this structure. NEP89 quenched the two films, and PET-MAD relaxed them, and then, with every mass set to 25 u, melted the middle of the stack at 5000 K, held it at 3200 K for 4.5 ps, cooled it to 1400 K in 9 ps and then to 100 K, and relaxed it. r²SCAN at 500 eV (PAW, Γ point, dipole correction) then relaxed it for up to 12 steps, towards 0.12 eV/Å. Atoms tagged 0 stayed where the potentials put them, and those tagged 2 moved as one body. The undoped stacks' and crystalline oxides' values were calculated beforehand in the DFT code, with the same PAW files. A threshold shift is the vacuum step of a blank, which is the same stack with a layer of HfO₂, less this stack's.", "check_against_measurements": "This method missed its check: for six elements, differences between mean shifts were 0.32 V off, where 0.25 was allowed and predicting no change gives 0.44. That supports a large change's direction, and not its size. The other quantities are unchecked. Measured with Al alone, in other stacks: +40 mV for each 10¹⁴/cm² (Suarez-Segovia et al., IEEE Electron Device Letters), and +0.12 V for 0.56 nm of its oxide (Zheng et al., IEEE Transactions on Electron Devices, 2022).", "limits": "There is no silicon channel, gate metal or fixed charge, and the layer was put at the interface by hand. The potentials have no explicit long-range electrostatics. PET-MAD's energies favour large dipoles more than r²SCAN's do, so it probably exaggerates differences between layers. The slab's free faces can set its gap. The melt's height is fixed by an assumed volume for each oxide, which the added thickness mostly repeats.", "note": "This is one small glass. Its step scatters from glass to glass by 0.6 to 1.2 V, depending on the layer, so only the mean of many is a prediction. A state's shares are as the DFT code divides it among the atoms, and another division would give other shares.", "zero_of_the_shifts": "The blank only adds HfO₂ to HfO₂, which should shift nothing, yet its vacuum step lies 0.26 ± 0.05 V from that of the stack with no layer, for an unknown cause. So the zero of these shifts is unsure by about that much, and those from the blank were mostly more negative than the measured ones.", "threshold_shift_of_all_cells_V": {"mean": -0.405, "standard_error": 0.08, "cells": 128, "mean_from_the_stack_with_no_layer": -0.14}, "r2SCAN": {"vacuum_step_hafnia_less_silica_eV": -1.837, "slab_gap_eV": 3.665, "highest_filled_state_shares": {"Si": 0.05, "O": 0.94, "Hf": 0.0, "Al": 0.0, "La": 0.01}, "lowest_empty_state_shares": {"Si": 0.0, "O": 0.4, "Hf": 0.59, "Al": 0.0, "La": 0.01}, "threshold_shift_V": 0.442, "largest_force_left_eV_per_angstrom": 0.862, "dopants": {"Al": {"effective_coordination_number": 3.85, "oxygen_bond_angstrom": 1.757, "share_of_its_oxygens_on_Si": 0.6, "share_of_its_oxygens_on_Hf": 0.27}, "La": {"effective_coordination_number": 5.15, "oxygen_bond_angstrom": 2.423, "share_of_its_oxygens_on_Si": 0.61, "share_of_its_oxygens_on_Hf": 0.48}}, "Si_O_Si_bridges": 39, "oxygens_on_one_Si": 18, "O_O_bonds": 0}, "structure_from_the_learned_potentials": {"cell_angstrom": [10.5, 10.5, 29.0], "elements": "Si O O Si O O O O O O O O O O Si O O O O Si O Si O Si O O O Si O O Si O Si Si O O O O O Si O O Si Si Si Si Si O O O O O O Si Si O O O Si Si Si Si O O O O O O Si Si O O O O Hf O O Hf Hf O O Hf O O O O O Hf Hf O O Hf Hf O O Hf O O O O O Hf O O O Hf Hf Hf O O Hf O O O Hf O O O O O O O O Hf O Hf Hf Hf Hf O O O O O O O O Hf Hf Hf Hf O O O O O O O O O Al La La O O O O Al Al O Al La La O", "tags": "10011111001101001000000010101101100110010001010000011001001111001111100122122122222111111222112121112121222112121222112211221121211122121222111111111111111111111111", "positions_angstrom": [[6.057, 5.79, 9.758], [6.033, 1.217, 6.297], [3.886, 8.082, 8.613], [5.353, 5.786, 12.604], [4.994, 4.182, 12.969], [0.229, 9.088, 11.933], [10.088, 0.574, 9.821], [7.022, 4.573, 10.225], [4.447, 2.524, 8.024], [1.002, 2.716, 5.261], [6.118, 1.411, 17.946], [7.674, 2.043, 11.279], [8.086, 0.843, 7.983], [1.468, 7.856, 9.757], [3.244, 1.565, 8.554], [6.092, 9.52, 7.83], [7.026, 8.67, 12.113], [9.304, 9.105, 8.032], [6.905, 5.936, 6.026], [1.547, 9.244, 5.864], [5.449, 5.414, 8.276], [9.769, 4.477, 8.493], [0.288, 3.91, 7.393], [2.596, 6.413, 5.987], [9.105, 8.382, 16.759], [10.462, 9.365, 5.585], [7.966, 9.704, 10.07], [6.982, 0.121, 7.0], [3.587, 1.33, 12.405], [4.971, 5.864, 10.999], [2.14, 1.703, 5.875], [10.42, 5.241, 9.831], [3.404, 8.023, 13.456], [4.805, 9.402, 8.801], [7.857, 9.764, 5.931], [8.967, 3.271, 9.217], [2.518, 7.823, 12.129], [8.753, 5.523, 7.803], [1.642, 5.239, 5.389], [5.706, 3.563, 14.378], [5.622, 3.816, 6.125], [9.032, 7.354, 5.968], [8.516, 5.862, 6.239], [9.751, 8.542, 15.253], [4.952, 2.414, 6.473], [2.405, 1.042, 11.293], [9.152, 8.893, 6.397], [4.192, 6.049, 5.968], [2.104, 0.169, 5.323], [2.278, 7.878, 5.282], [9.487, 4.816, 5.378], [2.864, 2.014, 10.044], [2.389, 10.041, 10.774], [5.515, 5.344, 6.64], [2.284, 7.912, 8.365], [5.352, 9.428, 10.3], [2.138, 6.531, 7.542], [2.01, 1.713, 7.511], [8.974, 10.385, 8.967], [1.543, 8.692, 11.164], [10.01, 5.463, 11.392], [8.066, 3.376, 10.569], [3.814, 0.082, 8.391], [1.738, 9.137, 7.468], [0.776, 5.345, 12.43], [8.721, 8.544, 14.048], [6.783, 7.255, 9.77], [5.234, 2.022, 14.595], [6.788, 8.712, 10.553], [0.465, 4.179, 5.803], [3.65, 2.209, 5.526], [4.246, 9.393, 13.513], [7.261, 10.091, 23.673], [2.013, 3.08, 23.69], [7.579, 8.238, 19.566], [2.013, 10.084, 23.678], [4.456, 6.577, 23.739], [2.045, 8.158, 19.643], [5.885, 3.08, 22.199], [9.7, 3.084, 23.736], [7.26, 3.087, 23.666], [0.64, 10.085, 22.207], [9.702, 6.587, 23.73], [3.364, 3.176, 17.011], [9.928, 4.364, 14.659], [1.472, 8.395, 17.645], [3.936, 9.901, 16.393], [4.666, 2.842, 18.42], [7.145, 4.756, 19.597], [2.013, 6.587, 23.689], [4.456, 3.074, 23.734], [0.642, 3.086, 22.215], [1.928, 4.774, 19.614], [6.01, 2.998, 20.107], [10.026, 4.834, 21.921], [5.075, 10.11, 18.112], [2.049, 8.332, 21.727], [1.138, 10.051, 19.971], [6.436, 10.079, 19.935], [6.138, 6.702, 20.157], [7.297, 8.334, 21.722], [10.258, 9.869, 17.85], [10.024, 8.336, 21.915], [0.763, 6.542, 20.009], [2.052, 4.837, 21.734], [8.555, 8.335, 23.304], [3.305, 1.327, 23.312], [7.506, 1.511, 19.479], [3.274, 6.373, 19.675], [7.299, 4.842, 21.718], [1.905, 1.476, 19.532], [4.456, 10.077, 23.737], [2.292, 1.825, 14.616], [9.702, 10.085, 23.73], [8.552, 1.335, 23.301], [7.296, 1.335, 21.715], [8.773, 0.528, 18.382], [3.741, 6.896, 16.849], [10.024, 1.338, 21.917], [4.769, 1.328, 21.915], [0.948, 1.092, 17.816], [8.344, 3.311, 19.064], [4.774, 4.831, 21.924], [3.305, 8.327, 23.312], [2.062, 4.905, 14.672], [4.854, 6.852, 18.55], [8.552, 4.834, 23.304], [3.876, 0.665, 14.324], [5.886, 10.08, 22.204], [0.752, 3.115, 20.075], [9.483, 8.548, 19.223], [3.238, 3.254, 19.738], [2.049, 1.339, 21.727], [4.773, 8.328, 21.921], [8.184, 6.28, 18.837], [7.262, 6.586, 23.683], [2.472, 8.054, 14.782], [0.643, 6.585, 22.212], [5.891, 6.581, 22.209], [3.308, 4.828, 23.317], [3.258, 4.974, 16.213], [0.049, 7.074, 15.156], [1.584, 5.1, 17.652], [3.758, 0.948, 18.892], [9.074, 4.092, 11.815], [0.031, 9.964, 15.643], [9.18, 6.73, 11.822], [9.426, 1.859, 13.882], [4.293, 6.656, 13.466], [6.235, 8.333, 18.0], [7.98, 7.454, 12.864], [10.087, 6.44, 17.622], [9.316, 0.369, 12.017], [5.474, 4.858, 18.32], [1.135, 1.791, 11.945], [6.836, 6.139, 13.052], [3.872, 8.721, 19.019], [0.512, 5.658, 14.204], [2.862, 8.434, 16.411], [7.265, 3.638, 14.281], [8.812, 3.471, 13.605], [0.349, 2.038, 15.613], [2.512, 3.547, 12.722], [5.039, 4.548, 15.468]]}, "structure_after_r2SCAN": {"cell_angstrom": [10.5, 10.5, 29.0], "elements": "Si O O Si O O O O O O O O O O Si O O O O Si O Si O Si O O O Si O O Si O Si Si O O O O O Si O O Si Si Si Si Si O O O O O O Si Si O O O Si Si Si Si O O O O O O Si Si O O O O Hf O O Hf Hf O O Hf O O O O O Hf Hf O O Hf Hf O O Hf O O O O O Hf O O O Hf Hf Hf O O Hf O O O Hf O O O O O O O O Hf O Hf Hf Hf Hf O O O O O O O O Hf Hf Hf Hf O O O O O O O O O Al La La O O O O Al Al O Al La La O", "tags": "10011111001101001000000010101101100110010001010000011001001111001111100122122122222111111222112121112121222112121222112211221121211122121222111111111111111111111111", "positions_angstrom": [[6.088, 5.668, 9.749], [6.033, 1.217, 6.297], [3.886, 8.082, 8.613], [5.406, 5.523, 12.552], [5.193, 3.903, 12.868], [0.151, 8.944, 11.976], [10.011, 0.51, 9.933], [7.077, 4.488, 10.234], [4.447, 2.524, 8.024], [1.002, 2.716, 5.261], [6.155, 0.678, 17.974], [7.634, 1.931, 11.237], [8.086, 0.843, 7.983], [1.467, 7.891, 9.756], [3.244, 1.565, 8.554], [6.092, 9.52, 7.83], [7.163, 8.634, 12.098], [9.304, 9.105, 8.032], [6.905, 5.936, 6.026], [1.547, 9.244, 5.864], [5.449, 5.414, 8.276], [9.769, 4.477, 8.493], [0.288, 3.91, 7.393], [2.596, 6.413, 5.987], [9.139, 7.799, 16.768], [10.462, 9.365, 5.585], [7.885, 9.629, 9.98], [6.982, 0.121, 7.0], [3.804, 1.242, 12.246], [4.943, 5.594, 10.949], [2.14, 1.703, 5.875], [10.48, 5.166, 9.84], [3.39, 7.673, 13.427], [4.805, 9.402, 8.801], [7.857, 9.764, 5.931], [8.99, 3.239, 9.196], [2.494, 7.751, 12.092], [8.753, 5.523, 7.803], [1.642, 5.239, 5.389], [5.878, 3.253, 14.289], [5.622, 3.816, 6.125], [9.032, 7.354, 5.968], [8.516, 5.862, 6.239], [9.799, 8.047, 15.288], [4.952, 2.414, 6.473], [2.446, 1.105, 11.357], [9.152, 8.893, 6.397], [4.192, 6.049, 5.968], [2.104, 0.169, 5.323], [2.278, 7.878, 5.282], [9.487, 4.816, 5.378], [2.851, 2.03, 10.037], [2.247, 10.098, 10.922], [5.515, 5.344, 6.64], [2.284, 7.912, 8.365], [5.332, 9.35, 10.323], [2.138, 6.531, 7.542], [2.01, 1.713, 7.511], [8.951, 10.37, 8.972], [1.488, 8.667, 11.198], [10.013, 5.311, 11.401], [8.109, 3.259, 10.566], [3.814, 0.082, 8.391], [1.738, 9.137, 7.468], [0.801, 5.212, 12.42], [8.738, 8.204, 14.118], [6.744, 7.152, 9.85], [5.533, 1.685, 14.452], [6.77, 8.63, 10.55], [0.465, 4.179, 5.803], [3.65, 2.209, 5.526], [4.414, 8.912, 13.516], [7.298, 9.359, 23.69], [2.05, 2.348, 23.707], [7.633, 7.507, 19.584], [2.05, 9.352, 23.695], [4.493, 5.844, 23.756], [2.082, 7.432, 19.655], [5.922, 2.348, 22.216], [9.737, 2.351, 23.753], [7.297, 2.355, 23.683], [0.677, 9.353, 22.223], [9.739, 5.855, 23.747], [3.514, 2.5, 16.843], [10.092, 3.96, 14.721], [1.517, 7.706, 17.666], [4.064, 9.033, 16.59], [4.695, 2.125, 18.358], [7.165, 4.027, 19.603], [2.049, 5.855, 23.706], [4.493, 2.342, 23.751], [0.679, 2.354, 22.232], [1.898, 4.073, 19.582], [5.99, 2.288, 20.121], [10.062, 4.102, 21.938], [5.105, 9.37, 18.217], [2.086, 7.6, 21.744], [1.163, 9.339, 19.967], [6.462, 9.342, 20.018], [6.166, 5.96, 20.175], [7.334, 7.602, 21.738], [10.319, 9.227, 17.908], [10.06, 7.604, 21.932], [0.78, 5.816, 20.025], [2.089, 4.105, 21.75], [8.592, 7.603, 23.32], [3.342, 0.595, 23.329], [7.499, 0.788, 19.522], [3.277, 5.619, 19.642], [7.336, 4.11, 21.734], [1.932, 0.783, 19.541], [4.492, 9.345, 23.754], [2.482, 0.649, 14.662], [9.739, 9.353, 23.746], [8.589, 0.603, 23.317], [7.332, 0.603, 21.732], [8.795, -0.244, 18.541], [3.727, 6.198, 16.872], [10.061, 0.606, 21.933], [4.806, 0.596, 21.932], [0.948, 0.488, 17.845], [8.357, 2.568, 19.128], [4.811, 4.099, 21.941], [3.341, 7.594, 23.329], [2.227, 4.361, 14.485], [4.883, 6.127, 18.558], [8.589, 4.102, 23.321], [4.211, 0.318, 13.954], [5.923, 9.348, 22.221], [0.772, 2.402, 20.117], [9.544, 7.784, 19.203], [3.22, 2.575, 19.602], [2.086, 0.607, 21.744], [4.809, 7.596, 21.938], [8.233, 5.545, 18.862], [7.299, 5.854, 23.7], [2.509, 7.534, 14.76], [0.68, 5.853, 22.229], [5.928, 5.849, 22.226], [3.344, 4.096, 23.334], [3.296, 4.324, 16.138], [0.105, 6.604, 15.123], [1.59, 4.368, 17.596], [3.778, 0.263, 18.906], [9.142, 3.911, 11.818], [0.079, 9.434, 15.729], [9.135, 6.553, 11.759], [9.49, 1.505, 13.847], [4.125, 6.207, 13.266], [6.286, 7.587, 18.056], [8.003, 7.295, 12.833], [10.086, 5.81, 17.574], [9.052, 0.077, 12.044], [5.526, 4.14, 18.304], [1.407, 2.095, 12.086], [6.777, 6.092, 13.04], [3.938, 7.971, 19.18], [0.67, 5.211, 14.213], [2.894, 7.752, 16.419], [7.433, 3.517, 14.241], [8.976, 3.157, 13.637], [0.609, 1.399, 15.501], [2.801, 3.878, 12.126], [5.103, 4.138, 15.391]]}, "run_times": ["melt and quench of 2 cells with the learned potential PET-MAD, 64 runs (164 atoms): 2,289 to 4,539 s each on 4 vCPUs (AMD EPYC, Intel Xeon).", "r²SCAN relaxation, 128 runs (164 atoms): 127 to 995 s each on 16 vCPUs (AMD EPYC, Intel Xeon).", "HSE06 single point, 4 runs (164 atoms): 463 to 758 s each on 16 vCPUs (AMD EPYC)."]}